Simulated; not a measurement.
{"series": "recombinative desorption, as the crystal changes (reaction: Cl* + H* → HCl(g); face: (001)-2×1; cover of the other sites: none; site: the two atoms of one dimer; strain: strained by −3.0% in its plane)", "what_changes": "the crystal", "about": "These values are gathered from the members' own records, and the series may have further members that aren't given here. A pair of members is compared in the methods that have both. The methods disagree on it if two put it in opposite orders, each by more than any stated margin, and it's otherwise too close to tell if one is within that margin. Signs are counted likewise. A percentage is null where the mean size is within the margin. Agreement between methods doesn't show that they're right.", "quantities": [{"quantity": "the largest rise on the whole way from the reactants to the products, any desorption included, in eV", "methods_and_checks": ["Plane-wave PAW DFT on slabs in the DFT code, with no zero-point terms. A learned potential proposed the structures, r²SCAN+rVV10 converged them, and any other method is a single point on those. This sort of step missed our check against measurements. Against 6 measured barriers to the desorption of H₂ from Si, Ge and diamond, and of HCl and HBr from Ge, with zero-point terms added and the lowest of our mechanisms for each, r²SCAN+rVV10 was off by 0.33 eV on average (15% of their mean size), and too high in 4. On the same structures the error was 0.34 eV (15%) in HSE06-D3(BJ), 0.43 eV (19%) in rev-vdW-DF2, 0.49 eV (21%) in RPBE. Of 8 differences over 0.3 eV between those cases, r²SCAN+rVV10 had the right sign in 8, and was off by 0.63 eV (39%) on average. Most of the references rest on desorption peaks with an assumed prefactor, and are uncertain by about 15%. The largest misses, on diamond, are each for one mechanism. RPBE has no dispersion term, so can put a state that dispersion binds, as it does a large adsorbed molecule, far too high. The methods' agreement is therefore also counted without it."], "members": [{"member": "Ge, at the two atoms of one dimer (Ge–Cl and Ge–H)", "r²SCAN+rVV10": 1.91, "HSE06-D3(BJ)": 1.87, "rev-vdW-DF2": 1.55, "RPBE": 1.43}, {"member": "Si, at the two atoms of one dimer (Si–Cl and Si–H)", "note": "No saddle was found.", "r²SCAN+rVV10": 2.85, "HSE06-D3(BJ)": 2.79, "rev-vdW-DF2": 2.59, "RPBE": 2.22}], "agreement": {"margin": 0.03, "all methods but RPBE": {"on_each_member's_sign": {"agree": 2, "disagree": 0}, "on_each_pair's_order": {"agree": 1, "disagree": 0}}, "all methods": {"on_each_member's_sign": {"agree": 2, "disagree": 0}, "on_each_pair's_order": {"agree": 1, "disagree": 0}}, "HSE06-D3(BJ) against r²SCAN+rVV10": {"on_each_member's_sign": {"agree": 2, "disagree": 0}, "on_each_pair's_order": {"agree": 1, "disagree": 0}, "mean_difference": -0.05, "mean_absolute_difference_as_percent_of_the_mean_size": 2.1, "mean_absolute_difference_in_changes_between_members_as_percent_of_their_mean_size": 2.1}, "rev-vdW-DF2 against r²SCAN+rVV10": {"on_each_member's_sign": {"agree": 2, "disagree": 0}, "on_each_pair's_order": {"agree": 1, "disagree": 0}, "mean_difference": -0.31, "mean_absolute_difference_as_percent_of_the_mean_size": 13.0, "mean_absolute_difference_in_changes_between_members_as_percent_of_their_mean_size": 10.6}, "RPBE against r²SCAN+rVV10": {"on_each_member's_sign": {"agree": 2, "disagree": 0}, "on_each_pair's_order": {"agree": 1, "disagree": 0}, "mean_difference": -0.555, "mean_absolute_difference_as_percent_of_the_mean_size": 23.3, "mean_absolute_difference_in_changes_between_members_as_percent_of_their_mean_size": 16.0}}}, {"quantity": "the reaction energy, in eV", "methods_and_checks": ["Plane-wave PAW DFT on slabs in the DFT code, with no zero-point terms. A learned potential proposed the structures, r²SCAN+rVV10 converged them, and any other method is a single point on those. This sort of step missed our check against measurements. Against 6 measured barriers to the desorption of H₂ from Si, Ge and diamond, and of HCl and HBr from Ge, with zero-point terms added and the lowest of our mechanisms for each, r²SCAN+rVV10 was off by 0.33 eV on average (15% of their mean size), and too high in 4. On the same structures the error was 0.34 eV (15%) in HSE06-D3(BJ), 0.43 eV (19%) in rev-vdW-DF2, 0.49 eV (21%) in RPBE. Of 8 differences over 0.3 eV between those cases, r²SCAN+rVV10 had the right sign in 8, and was off by 0.63 eV (39%) on average. Most of the references rest on desorption peaks with an assumed prefactor, and are uncertain by about 15%. The largest misses, on diamond, are each for one mechanism. RPBE has no dispersion term, so can put a state that dispersion binds, as it does a large adsorbed molecule, far too high. The methods' agreement is therefore also counted without it."], "members": [{"member": "Ge, at the two atoms of one dimer (Ge–Cl and Ge–H)", "r²SCAN+rVV10": 1.91, "HSE06-D3(BJ)": 1.87, "rev-vdW-DF2": 1.55, "RPBE": 1.22}, {"member": "Si, at the two atoms of one dimer (Si–Cl and Si–H)", "r²SCAN+rVV10": 2.85, "HSE06-D3(BJ)": 2.79, "rev-vdW-DF2": 2.59, "RPBE": 2.22}], "agreement": {"margin": 0.03, "all methods but RPBE": {"on_each_member's_sign": {"agree": 2, "disagree": 0}, "on_each_pair's_order": {"agree": 1, "disagree": 0}}, "all methods": {"on_each_member's_sign": {"agree": 2, "disagree": 0}, "on_each_pair's_order": {"agree": 1, "disagree": 0}}, "HSE06-D3(BJ) against r²SCAN+rVV10": {"on_each_member's_sign": {"agree": 2, "disagree": 0}, "on_each_pair's_order": {"agree": 1, "disagree": 0}, "mean_difference": -0.05, "mean_absolute_difference_as_percent_of_the_mean_size": 2.1, "mean_absolute_difference_in_changes_between_members_as_percent_of_their_mean_size": 2.1}, "rev-vdW-DF2 against r²SCAN+rVV10": {"on_each_member's_sign": {"agree": 2, "disagree": 0}, "on_each_pair's_order": {"agree": 1, "disagree": 0}, "mean_difference": -0.31, "mean_absolute_difference_as_percent_of_the_mean_size": 13.0, "mean_absolute_difference_in_changes_between_members_as_percent_of_their_mean_size": 10.6}, "RPBE against r²SCAN+rVV10": {"on_each_member's_sign": {"agree": 2, "disagree": 0}, "on_each_pair's_order": {"agree": 1, "disagree": 0}, "mean_difference": -0.66, "mean_absolute_difference_as_percent_of_the_mean_size": 27.7, "mean_absolute_difference_in_changes_between_members_as_percent_of_their_mean_size": 6.4}}}]}